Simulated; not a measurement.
{"material": "amorphous La₂O₃ on GaN", "family": "amorphous insulators on GaN and silicon carbide", "design": {"channel": "GaN", "host": "La", "guest": null, "share": 0.3, "nitrogen": 0}, "what": "one cell of amorphous La₂O₃", "formula": "La36O54", "method": "Quenched from the melt with the learned potential PET-MAD, which also gave the vibrations, and relaxed with its cell in r²SCAN (our DFT code). The gap with vibrations is from one snapshot, so its difference from the gap at rest is noisy. A gap is at Γ. It passes over one filled level for every 20 anions, and up to as many empty ones that are spread over fewer than ten atoms. The optical permittivity is from r²SCAN in VASP.", "check_against_measurements": {"summary": "Barriers for holes were compared with 18 photoemission values from three groups, mostly of simple oxides on GaN. A change of insulator within one group's values was 0.63 eV off, against 1.03 eV for predicting no change, but among the metal oxides alone it was hardly better than predicting no change. Barriers for electrons failed the same check (1.6 eV off, no better than no change), and oxynitrides, the interface's own dipole and the other properties are unchecked.", "properties": {"barrier for holes": {"bar": "missed, with an error in a change of 0.63 eV, where 0.5 was allowed and predicting no change gives 1.03", "least_change_taken_as_resolved": "0.65 eV"}}, "failed": {"barrier for electrons": "an error in a change of 1.63 eV, against a bar of 0.50 and 1.60 for predicting no change"}}, "caveats": ["The hybrid's gaps of these glasses can miss those of real films by about 2 eV either way. Silica's is 9.9 eV against a measured 8.9 (Afanas'ev and Stesmans, 2000), and MgO's barriers on GaN are 2.3 eV for holes and 0.1 for electrons, against a measured 1.2 and 2.8 (Supardan and colleagues, 2019)."], "caution": "Some of these results are doubtful; see the notes after them.", "quench_ps": 13.8, "partly_crystallised": true, "density_g_cm3": 6.178, "optical_permittivity_zz": 4.318, "gap_ev": {"r2scan": 3.558, "hse06": 4.551, "dielectric_dependent_pbe0": 5.137, "dielectric_dependent_pbe0_with_vibrations": 4.849}, "cations": {"La": {"anions_around": 6.5, "median_bond_angstrom": 2.473}}, "largest_force_left_ev_angstrom": 0.046, "structure_from_learned_potential": {"lattice_angstrom": [[11.591, 0.0, 0.0], [0.0, 11.591, 0.0], [0.0, 0.0, 11.591]], "sites_fractional": [["La", 0.6936, 0.6204, 0.449], ["La", 0.2358, 0.2496, 0.7146], ["O", 0.7724, 0.333, 0.0918], ["O", 0.4323, 0.2907, 0.0651], ["La", 0.8967, 0.4462, 0.6695], ["O", 0.8062, 0.0229, 0.3204], ["La", 0.2822, 0.9134, 0.2198], ["O", 0.3922, 0.0856, 0.2015], ["La", 0.0766, 0.6396, 0.4323], ["La", 0.5824, 0.7661, 0.7573], ["O", 0.0657, 0.1786, 0.1066], ["O", 0.2801, 0.6867, 0.442], ["La", 0.1704, 0.5862, 0.1306], ["La", 0.0585, 0.0048, 0.9767], ["O", 0.1055, 0.6683, 0.6531], ["O", 0.9062, 0.743, 0.4655], ["O", 0.097, 0.9108, 0.3202], ["La", 0.5012, 0.0685, 0.6893], ["O", 0.951, 0.9671, 0.584], ["O", 0.711, 0.0736, 0.7578], ["La", 0.3154, 0.7992, 0.925], ["O", 0.1015, 0.148, 0.8415], ["O", 0.9791, 0.4815, 0.483], ["O", 0.096, 0.1752, 0.5926], ["O", 0.5237, 0.5776, 0.2978], ["O", 0.2149, 0.4166, 0.0232], ["O", 0.7648, 0.6139, 0.1173], ["O", 0.4076, 0.8207, 0.6634], ["La", 0.1587, 0.0121, 0.494], ["O", 0.8928, 0.9136, 0.0889], ["La", 0.9174, 0.8465, 0.284], ["La", 0.6059, 0.0092, 0.2487], ["La", 0.4323, 0.0943, 0.9968], ["La", 0.9308, 0.7811, 0.6782], ["O", 0.8953, 0.6226, 0.8119], ["La", 0.3679, 0.5045, 0.4004], ["O", 0.8817, 0.1338, 0.9516], ["O", 0.3274, 0.1098, 0.5983], ["O", 0.5001, 0.9326, 0.8775], ["La", 0.2534, 0.2699, 0.1841], ["O", 0.7159, 0.4609, 0.5816], ["La", 0.0997, 0.5717, 0.8448], ["La", 0.7086, 0.5315, 0.9234], ["O", 0.3413, 0.715, 0.0967], ["O", 0.0049, 0.6621, 0.2296], ["O", 0.9932, 0.5176, 0.0286], ["La", 0.7055, 0.2324, 0.9089], ["La", 0.7461, 0.9541, 0.9264], ["O", 0.6783, 0.8083, 0.3611], ["O", 0.2622, 0.9711, 0.0146], ["O", 0.9081, 0.2851, 0.3104], ["O", 0.7078, 0.7546, 0.9284], ["O", 0.2036, 0.1778, 0.3657], ["O", 0.6135, 0.1987, 0.3084], ["O", 0.4746, 0.8541, 0.2448], ["La", 0.8786, 0.4753, 0.2109], ["O", 0.4048, 0.335, 0.3085], ["O", 0.8402, 0.3629, 0.845], ["La", 0.9351, 0.1168, 0.7124], ["La", 0.8661, 0.1533, 0.1703], ["La", 0.5362, 0.4241, 0.659], ["La", 0.4171, 0.1581, 0.4169], ["O", 0.3313, 0.4331, 0.6026], ["O", 0.1142, 0.7458, 0.9719], ["O", 0.1799, 0.4638, 0.2982], ["O", 0.7217, 0.4494, 0.334], ["O", 0.881, 0.263, 0.5815], ["O", 0.9302, 0.9105, 0.8371], ["La", 0.4606, 0.8182, 0.4518], ["O", 0.6455, 0.0774, 0.06], ["La", 0.014, 0.3112, 0.9521], ["O", 0.5535, 0.2451, 0.5654], ["La", 0.4068, 0.4382, 0.9313], ["O", 0.562, 0.9982, 0.4905], ["O", 0.0802, 0.389, 0.7694], ["O", 0.5429, 0.518, 0.0486], ["O", 0.5091, 0.6125, 0.5418], ["La", 0.3171, 0.6422, 0.647], ["La", 0.5583, 0.6936, 0.1514], ["La", 0.0569, 0.303, 0.4382], ["La", 0.7538, 0.939, 0.5041], ["O", 0.4101, 0.2003, 0.8209], ["La", 0.9077, 0.7187, 0.0074], ["O", 0.7254, 0.7786, 0.622], ["O", 0.3292, 0.9573, 0.4087], ["O", 0.5926, 0.3777, 0.8494], ["O", 0.2931, 0.6102, 0.847], ["La", 0.7303, 0.2848, 0.4531], ["O", 0.5349, 0.5886, 0.802], ["La", 0.5751, 0.3703, 0.1971]]}, "structure_after_r2scan": {"lattice_angstrom": [[11.276, -0.544, -0.057], [-0.544, 11.769, 0.506], [-0.057, 0.506, 11.926]], "sites_fractional": [["La", 0.6854, 0.6099, 0.4087], ["La", 0.2694, 0.239, 0.7079], ["O", 0.7453, 0.3239, 0.0597], ["O", 0.3942, 0.3008, 0.0522], ["La", 0.8864, 0.4622, 0.6471], ["O", 0.8007, 0.0213, 0.3006], ["La", 0.2619, 0.9267, 0.2345], ["O", 0.3914, 0.0893, 0.2057], ["La", 0.0681, 0.6813, 0.4483], ["La", 0.5665, 0.7307, 0.7785], ["O", 0.0707, 0.1677, 0.1024], ["O", 0.2722, 0.6622, 0.4589], ["La", 0.1725, 0.5989, 0.1411], ["La", 0.0579, 0.0074, 0.9804], ["O", 0.0603, 0.6319, 0.6617], ["O", 0.8678, 0.7411, 0.4845], ["O", 0.0787, 0.89, 0.3577], ["La", 0.5173, 0.0484, 0.6856], ["O", 0.948, 0.974, 0.5898], ["O", 0.7197, 0.086, 0.7552], ["La", 0.313, 0.8123, 0.9233], ["O", 0.1199, 0.1492, 0.8379], ["O", 0.9744, 0.4949, 0.4492], ["O", 0.1069, 0.1846, 0.5974], ["O", 0.5225, 0.5606, 0.2739], ["O", 0.184, 0.4404, 0.043], ["O", 0.7828, 0.6751, 0.2022], ["O", 0.4193, 0.7747, 0.6545], ["La", 0.1503, 0.0184, 0.501], ["O", 0.8942, 0.9227, 0.093], ["La", 0.8887, 0.8433, 0.282], ["La", 0.5877, 0.0026, 0.2473], ["La", 0.4249, 0.1186, 0.0033], ["La", 0.9158, 0.7898, 0.6952], ["O", 0.8788, 0.6501, 0.8406], ["La", 0.3641, 0.4959, 0.3924], ["O", 0.8816, 0.1464, 0.939], ["O", 0.3295, 0.0851, 0.6105], ["O", 0.5094, 0.9065, 0.8572], ["La", 0.2347, 0.2775, 0.1949], ["O", 0.7162, 0.455, 0.5447], ["La", 0.0727, 0.5787, 0.8647], ["La", 0.7556, 0.5028, 0.9444], ["O", 0.3628, 0.6646, 0.0535], ["O", 0.0337, 0.6802, 0.2474], ["O", 0.9521, 0.5413, 0.054], ["La", 0.7102, 0.2326, 0.8817], ["La", 0.7294, 0.9535, 0.9235], ["O", 0.6508, 0.8144, 0.3681], ["O", 0.2647, 0.9746, 0.0185], ["O", 0.9197, 0.288, 0.3048], ["O", 0.6929, 0.7563, 0.9644], ["O", 0.1888, 0.1725, 0.3714], ["O", 0.6135, 0.192, 0.3039], ["O", 0.4376, 0.8423, 0.2303], ["La", 0.9048, 0.493, 0.2476], ["O", 0.4035, 0.3286, 0.3082], ["O", 0.9319, 0.4052, 0.8373], ["La", 0.9396, 0.1172, 0.7122], ["La", 0.862, 0.167, 0.161], ["La", 0.5451, 0.4113, 0.6474], ["La", 0.4223, 0.1529, 0.4175], ["O", 0.3175, 0.3991, 0.5728], ["O", 0.111, 0.7504, 0.9834], ["O", 0.1774, 0.4453, 0.2895], ["O", 0.7199, 0.4343, 0.3137], ["O", 0.8905, 0.2797, 0.587], ["O", 0.9264, 0.9205, 0.8441], ["La", 0.447, 0.8044, 0.4616], ["O", 0.628, 0.0676, 0.0513], ["La", 0.0656, 0.3029, 0.9338], ["O", 0.5547, 0.2393, 0.5532], ["La", 0.3743, 0.482, 0.9447], ["O", 0.5678, 0.9959, 0.4956], ["O", 0.2142, 0.4057, 0.8086], ["O", 0.5723, 0.5211, 0.0343], ["O", 0.5111, 0.5872, 0.5172], ["La", 0.2986, 0.5863, 0.659], ["La", 0.5618, 0.6946, 0.1326], ["La", 0.067, 0.3158, 0.446], ["La", 0.7518, 0.9289, 0.4981], ["O", 0.4787, 0.1956, 0.8138], ["La", 0.8993, 0.7354, 0.0271], ["O", 0.7163, 0.8183, 0.672], ["O", 0.3242, 0.9528, 0.4138], ["O", 0.6968, 0.4104, 0.7866], ["O", 0.2687, 0.6481, 0.8374], ["La", 0.7326, 0.2793, 0.4458], ["O", 0.4726, 0.5414, 0.771], ["La", 0.5692, 0.368, 0.1876]]}, "notes_on_the_results": {"known_limit": "Against 12 measured cases on GaN and SiC, ten of this method's conduction edges were within about 0.8 eV, as often high as low. MgO's was about 3 eV too low, and that of an oxide of Al and Ti 1.5 eV too high. So a change in the barrier for electrons between insulators was no better than predicting none. "}, "run_times": ["r²SCAN and HSE06 on the channel's crystal in our DFT code (4 atoms): 11 s on 16 vCPUs (Intel Xeon).", "melt, quench and vibrations of the glass with PET-MAD, 6 runs (90 atoms): 837 to 2,904 s each on 4 vCPUs (AMD EPYC, Intel Xeon).", "r²SCAN relaxation of the glass in our DFT code, 6 runs (90 atoms): 275 to 450 s each on 16 vCPUs (AMD EPYC, Intel Xeon).", "levels of the glass in our DFT code, once with HSE06 and twice with dielectric-dependent PBE0, 6 runs (90 atoms): 260 to 976 s each on 16 vCPUs (AMD EPYC, Intel Xeon).", "melt and quench of the insulator on the channel with PET-MAD, 10 runs (272 atoms): 720 to 1,676 s each on 16 vCPUs (AMD EPYC, Intel Xeon).", "r²SCAN relaxation of the stack in our DFT code, 10 runs (362 atoms): 580 to 2,329 s each on 16 vCPUs (AMD EPYC, Intel Xeon)."]}